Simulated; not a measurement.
{"formula": "MgZnTe2", "space_group": "P-4m2", "property": "doping limits", "method": {"name": "r²SCAN+rVV10 supercells of the charged native defects, at one k-point, corrected for their size, and set against HSE06's band edges", "program": "VASP 6.6.1, with our DFT code for the band edges and the permittivity, and pydefect 0.10.1 for the correction", "known_error": "Where two crystals' limits differed by 0.75 eV or more, the one with the lower value had reached the higher measured carrier density in 26 of 26 p-type pairs, mostly against three oxides, and 36 of 47 n-type ones, and in wide gaps the limits can be too hopeful by 0.7 eV or more."}, "notes": ["The limits are from vacancies of Mg, Zn and Te; interstitial Mg, Zn and Te; the antisites Te on Mg, Te on Zn, Mg on Te and Zn on Te. Net charges are in brackets, with any spin. With its electrons paired, each is taken at its usual charges, or, if it has none, at growing charges of both signs, up to one that is too great for it, and beyond 4 only as far as its ions' full charges lead. Unpaired electrons are tried where one of those states has a level for them. A listed state needn't be the defect's stable one anywhere in the gap, and at a high charge may include carriers that the host traps beside it. The supercell has 48 atoms, and its images lie 11.7 Å apart. There, at one mean-value k-point, away from Γ, VASP relaxed 52 defect structures with PBEsol, and then, with r²SCAN+rVV10, each defect's best at each charge that it held. A relaxation stops, often at its first step in the second functional, once it is predicted to gain under 4 meV more in the first or 8 meV in the second, and that gain is counted. One that runs out of steps may have up to 50 meV left. The size correction (after Kumagai and Oba) uses a static permittivity of 8.6 to 8.8 by axis.", "A limit is the Fermi level at which the first of these native defects costs nothing, and says nothing of whether a dopant dissolves or is shallow.", "The remaining notes are on the crystal's structure and ground state.", "The gap in r²SCAN+rVV10 is typically 20 to 30% too narrow, by our tests.", "With spin–orbit coupling a gap in r²SCAN+rVV10 is usually too narrow, so it needn't be nearer the real one than the gap without."], "caution": "Some of these results are doubtful; see the notes after them.", "values": {"host_band_gap_eV": 2.54, "p_type_limit_above_valence_band_eV": -0.06, "n_type_limit_below_conduction_band_eV": 0.25, "growth_for_these_limits": "the best for each doping"}, "structure": {"cell": {"a": 4.409, "c": 6.319}, "sites": [["Mg", "1a", 0, 0, 0], ["Zn", "1c", 0.5, 0.5, 0.5], ["Te", "2g", 0, 0.5, 0.2651]], "relaxed_in": "r²SCAN+rVV10", "starting_structure": "a calculated one, made by putting other elements into a structure from the Materials Project or the Crystallography Open Database and relaxing it with the learned potential PET-OMat"}, "ground_state": {"method": "r²SCAN+rVV10", "program": "our DFT code", "energy_above_hull_meV_per_atom": 21, "magnetic_order": "none"}, "notes_on_the_results": {"notes": ["Aligned by the mean electrostatic potential, HSE06's valence-band top lies 0.27 eV below r²SCAN+rVV10's, and its conduction-band bottom 0.17 eV above r²SCAN+rVV10's, whose gap is 2.11 eV with the supercell's settings. These values leave out spin–orbit coupling, which narrows the ground state's gap by 0.26 eV. The chemical potentials are bounded by the crystal's competing phases, calculated in our DFT code with r²SCAN+rVV10 at 0 K. Any lower form of its own formula is ignored. These energies put the crystal 21 meV per atom above its competing phases of other formulas, which is within the functional's error, so it is taken as level with them, which narrows the chemical potentials' range or fixes them.", "p-type limit: −0.06 eV, counted from the valence-band top into the gap, and so inside the band. Only with the Fermi level there would interstitial Mg (2+) cost nothing. In a gap this wide, the error in that edge leaves it open whether p-type doping is hindered. This is with chemical potentials, counted from the elements at 0 K, of −1.97 eV for Mg, −0.98 eV for Zn and −0.09 eV for Te, in equilibrium with solid MgTe from the Materials Project, solid ZnTe from the Materials Project and solid MgTe₂ from the Materials Project.", "In that growth, with the Fermi level at the valence-band top, the formation energies, in the order in which the donors would pin it, are 0.12 eV for interstitial Mg (2+), 0.26 eV for interstitial Zn (2+), 0.57 eV for Te on Mg (2+), 0.72 eV for Te on Zn (2+), 1.15 eV for the Te vacancy (2+), 2.87 eV for Mg on Te (4+), 0.95 eV for Te on Mg (+, spin 1/2), 0.96 eV for Te on Zn (+, spin 1/2), 3.17 eV for Mg on Te (3+, spin 1/2), 2.77 eV for Zn on Te (2+), 1.65 eV for interstitial Zn (+, spin 1/2), 3.42 eV for Mg on Te (2+), 2.38 eV for interstitial Mg (+, spin 1/2), 2.43 eV for the Te vacancy (+, spin 1/2), 3.67 eV for Zn on Te (+, spin 1/2) and 4.68 eV for Mg on Te (+, spin 1/2). Interstitial Mg (2+) has 4 Te at 2.78 Å, 2 Zn at 3.23 Å and 4 Mg at 3.28 Å.", "n-type limit: 0.25 eV, counted from the conduction-band bottom into the gap. With the Fermi level there, the Zn vacancy (2−) costs nothing. This is with chemical potentials, counted from the elements at 0 K, of −0.99 eV for Mg, 0.00 eV for Zn and −1.07 eV for Te, in equilibrium with elemental Zn, solid MgTe from the Materials Project and solid ZnTe from the Materials Project.", "In that growth, with the Fermi level at the conduction-band bottom, the formation energies, in the order in which the acceptors would pin it, are −0.50 eV for the Zn vacancy (2−), −0.48 eV for the Mg vacancy (2−), 2.31 eV for the Te vacancy (3−, spin 1/2), 1.68 eV for the Te vacancy (2−), 2.01 eV for Zn on Te (2−), 4.14 eV for Zn on Te (4−), 3.25 eV for Zn on Te (3−, spin 1/2), 1.09 eV for the Zn vacancy (−, spin 1/2), 3.78 eV for Mg on Te (3−, spin 1/2), 1.31 eV for the Mg vacancy (−, spin 1/2), 5.76 eV for Mg on Te (4−), 3.35 eV for interstitial Te (2−), 3.53 eV for Mg on Te (2−), 2.16 eV for the Te vacancy (−, spin 1/2), 2.19 eV for Zn on Te (−, spin 1/2), 2.31 eV for interstitial Te (−, spin 1/2) and 3.42 eV for Mg on Te (−, spin 1/2). Where a defect costs more at a greater charge, by these energies it never takes that charge with the Fermi level in the gap. For a lower form of interstitial Te (2−) there is only a rough estimate from PBEsol, by which it would pin the Fermi level later. Around the Zn vacancy (2−), its 4 nearest Te (at first 2.66 Å away) move about 0.15 Å inwards.", "HSE06 often falls short in a gap this wide. DD-RSH-CAM, a hybrid whose exact exchange follows the crystal's screening in r²SCAN, puts the band edges 3.1 eV apart, by our DFT code and without spin–orbit coupling. With its edges in place of HSE06's, the same defects would give a p-type limit of 0.16 eV and an n-type limit of 0.61 eV. In our tests on four oxides and nitrides, published n-type limits lay within about 0.2 eV of DD-RSH-CAM's, and three p-type ones between the two hybrids'.", "Te on Mg (4+), Te on Mg (3+), Te on Zn (4+), Te on Zn (3+), Zn on Te (4+) and Zn on Te (3+) are left out, since each doesn't hold that charge here, and takes electrons from the valence band or from distant atoms. Whether a defect holds a charge was tested only in PBEsol or r²SCAN, so a state that is left out might be held with the Fermi level between r²SCAN's band edge and HSE06's. The p-type limit lies beyond r²SCAN's own band edge, so such a state could pin the Fermi level sooner. A hole or an electron in a wide orbital that is made of a band's own states is taken to move with that band's edge from r²SCAN to HSE06. The formation energies above include that change, which is 0.17 eV for interstitial Mg (+, spin 1/2), 0.27 eV for the Mg vacancy (−, spin 1/2), 0.34 eV for Mg on Te (4−) and 0.17 eV for Zn on Te (3−, spin 1/2).", "The remaining notes are on the crystal's structure and ground state.", "Another structure of this formula, one from Alexandria in space group I-42d, lies 6 meV per atom below the crystal."]}, "run_times": {"this_property": ["Our DFT code, r²SCAN single point, 2 runs (4 atoms): 5 s (72 k-points) and 7 s (294 k-points) on 4 vCPUs (AMD EPYC).", "Our DFT code, r²SCAN single point with band energies, 2 runs (4 atoms, 72 k-points): 5 s (bands at 10 k-points) and 9 s (bands at 63 k-points) on 4 vCPUs (AMD EPYC).", "Our DFT code, HSE06 single point with band energies (4 atoms, 72 k-points, bands at 2 k-points): 29 s on 16 vCPUs (AMD EPYC).", "Our DFT code, r²SCAN single point with band energies (4 atoms, 245 k-points, bands at 4 k-points): 4 s on 4 vCPUs (Intel Xeon 6975P-C).", "Our DFT code, r²SCAN DFPT Γ-point phonons, permittivity and Born charges with their ground state (4 atoms, 108 k-points, 256-point k-mesh for the density and further k-points of its own for the field's response): 42 s on 4 vCPUs (Intel Xeon 6975P-C).", "pydefect, finite-size charge corrections, 85 runs: 1 to 4 s each on 4 vCPUs, summing to 4.1 min.", "Our DFT code, r²SCAN DFPT permittivity and Born charges with their ground state (4 atoms, 108 k-points, 500-point k-mesh for the density and further k-points of its own for the field's response): 49 s on 4 vCPUs (Intel Xeon 6975P-C).", "Our DFT code, RPA@r²SCAN dielectric matrix at one q-point with its ground state (4 atoms, 4 k-points, 1,103 empty bands, 150 eV screening cutoff): 10 s on 16 vCPUs (Intel Xeon).", "Our DFT code, DD-RSH-CAM single point (4 atoms, 72 k-points): 20 s on 16 vCPUs (Intel Xeon).", "Our DFT code, DD-RSH-CAM's screened stand-in single point with band energies (4 atoms, 72 k-points, bands at 2 k-points): 22 s on 16 vCPUs (AMD EPYC).", "Its runs, timed or not, include those on the perfect crystal, and any on an element, but not those behind its hull of competing phases."]}}